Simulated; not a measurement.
{"series": "Light atoms in amorphous TaN", "what_changes": "the guest", "about": "These values are gathered from the members' own records, and the series may have further members that aren't given here. A pair of members is compared in the methods that have both. The methods disagree on it if two put it in opposite orders, each by more than any stated margin, and it's otherwise too close to tell if one is within that margin. Signs are counted likewise. A percentage is null where the mean size is within the margin. Agreement between methods doesn't show that they're right.", "quantities": [{"quantity": "the solution energy at a cell's lowest site, from the element's gas (or diamond, or α-boron), in eV", "methods_and_checks": ["Plane-wave PAW DFT in VASP 6.6.1, as means over periodic cells of 100 to 120 atoms that learned potentials quenched. The learned potential PET-MAD-S 1.6 mapped the guest's sites and hops. r²SCAN chose among them, and relaxed the lowest site and the highest saddle. PBEsol and RPBE are single points on those structures, scaled to their own volumes of the host, and may themselves prefer others. No value includes vibrations, and the search can miss a lower site or chain. Between the cells of one glass, the activation energy of diffusion has a standard deviation of about 15%. The solution energy's is 0.06 eV for H in alloys and 0.2 eV in nitrides and carbides (of a typical 0.4 eV), 0.2 to 0.3 eV for N, O and F (about 10%), 0.3 to 0.4 eV for B, C and Cl (35 to 50%), and 0.2, 0.45 and 0.7 eV for He, S and Ar (about 20%). Br's is 0.7 eV, as large as its typical value. A smaller difference between two hosts may be chance. This sort of case hasn't been checked against measurements. For H in metallic glasses, the same calculation mostly gave barriers that were too high, by 30 to 80%, and too low a D."], "members": [{"member": "H", "r²SCAN": -0.37, "PBEsol": -0.44, "RPBE": -0.17}, {"member": "He", "note": "Its record lists doubts.", "r²SCAN": 0.7, "PBEsol": 0.69, "RPBE": 0.89}, {"member": "B", "note": "Its record lists doubts.", "r²SCAN": -0.69, "PBEsol": -0.6, "RPBE": -0.64}, {"member": "C", "note": "The mean activation energies are over only 2 of the 3 cells. Its record lists doubts.", "r²SCAN": -0.99, "PBEsol": -0.87, "RPBE": -0.86}, {"member": "N", "note": "The chain is one on which the added N atom itself travels. Trading places with the host's own N wasn't searched, and may be easier. Its record lists doubts.", "r²SCAN": -1.87, "PBEsol": -1.94, "RPBE": -1.23}, {"member": "F", "note": "The mean activation energies are over only 2 of the 3 cells. Its record lists doubts.", "r²SCAN": -4.2, "PBEsol": -3.8, "RPBE": -3.45}, {"member": "S", "note": "The mean activation energies are over only 2 of the 3 cells. Its record lists doubts.", "r²SCAN": -1.79, "PBEsol": -2.24, "RPBE": -1.33}, {"member": "Cl", "note": "The mean activation energies are over only 2 of the 3 cells. Its record lists doubts."}, {"member": "Ar", "note": "The mean activation energies are over only 1 of the 3 cells. Its record lists doubts.", "r²SCAN": 3.49, "PBEsol": 3.33, "RPBE": 4.03}, {"member": "Br", "note": "Its record lists doubts.", "r²SCAN": 0.2, "PBEsol": -0.08, "RPBE": 0.58}]}, {"quantity": "the activation energy of permeation: the highest saddle on the lowest endless chain, from the element's gas (or diamond, or α-boron), in eV", "methods_and_checks": ["Plane-wave PAW DFT in VASP 6.6.1, as means over periodic cells of 100 to 120 atoms that learned potentials quenched. The learned potential PET-MAD-S 1.6 mapped the guest's sites and hops. r²SCAN chose among them, and relaxed the lowest site and the highest saddle. PBEsol and RPBE are single points on those structures, scaled to their own volumes of the host, and may themselves prefer others. No value includes vibrations, and the search can miss a lower site or chain. Between the cells of one glass, the activation energy of diffusion has a standard deviation of about 15%. The solution energy's is 0.06 eV for H in alloys and 0.2 eV in nitrides and carbides (of a typical 0.4 eV), 0.2 to 0.3 eV for N, O and F (about 10%), 0.3 to 0.4 eV for B, C and Cl (35 to 50%), and 0.2, 0.45 and 0.7 eV for He, S and Ar (about 20%). Br's is 0.7 eV, as large as its typical value. A smaller difference between two hosts may be chance. This sort of case hasn't been checked against measurements. For H in metallic glasses, the same calculation mostly gave barriers that were too high, by 30 to 80%, and too low a D."], "members": [{"member": "H", "r²SCAN": 0.92, "PBEsol": 0.68, "RPBE": 1.05}, {"member": "He", "note": "Its record lists doubts.", "r²SCAN": 3.87, "PBEsol": 3.69, "RPBE": 3.99}, {"member": "B", "note": "Its record lists doubts.", "r²SCAN": 2.69, "PBEsol": 2.53, "RPBE": 2.42}, {"member": "C", "note": "The mean activation energies are over only 2 of the 3 cells. Its record lists doubts.", "r²SCAN": 3.42, "PBEsol": 3.32, "RPBE": 3.23}, {"member": "N", "note": "The chain is one on which the added N atom itself travels. Trading places with the host's own N wasn't searched, and may be easier. Its record lists doubts.", "r²SCAN": 1.25, "PBEsol": 1.3, "RPBE": 1.63}, {"member": "F", "note": "The mean activation energies are over only 2 of the 3 cells. Its record lists doubts.", "r²SCAN": -1.04, "PBEsol": -0.8, "RPBE": -0.45}, {"member": "S", "note": "The mean activation energies are over only 2 of the 3 cells. Its record lists doubts.", "r²SCAN": 3.15, "PBEsol": 2.17, "RPBE": 3.1}, {"member": "Cl", "note": "The mean activation energies are over only 2 of the 3 cells. Its record lists doubts.", "r²SCAN": 3.97, "PBEsol": 3.72, "RPBE": 4.14}, {"member": "Ar", "note": "The mean activation energies are over only 1 of the 3 cells. Its record lists doubts.", "r²SCAN": 8.68, "PBEsol": 8.28, "RPBE": 8.86}, {"member": "Br", "note": "Its record lists doubts.", "r²SCAN": 5.46, "PBEsol": 5.0, "RPBE": 5.49}], "agreement": {"margin": 0.05, "all methods": {"on_each_member's_sign": {"agree": 10, "disagree": 0}, "on_each_pair's_order": {"agree": 43, "disagree": 1, "too_close_to_tell": 1}}, "PBEsol against r²SCAN": {"on_each_member's_sign": {"agree": 10, "disagree": 0}, "on_each_pair's_order": {"agree": 43, "disagree": 1, "too_close_to_tell": 1}, "mean_difference": -0.248, "mean_absolute_difference_as_percent_of_the_mean_size": 8.9, "mean_absolute_difference_in_changes_between_members_as_percent_of_their_mean_size": 12.0}, "RPBE against r²SCAN": {"on_each_member's_sign": {"agree": 10, "disagree": 0}, "on_each_pair's_order": {"agree": 45, "disagree": 0}, "mean_difference": 0.109, "mean_absolute_difference_as_percent_of_the_mean_size": 6.1, "mean_absolute_difference_in_changes_between_members_as_percent_of_their_mean_size": 9.7}}}, {"quantity": "the activation energy of diffusion: the highest saddle on the lowest endless chain, over the lowest site, in eV", "methods_and_checks": ["Plane-wave PAW DFT in VASP 6.6.1, as means over periodic cells of 100 to 120 atoms that learned potentials quenched. The learned potential PET-MAD-S 1.6 mapped the guest's sites and hops. r²SCAN chose among them, and relaxed the lowest site and the highest saddle. PBEsol and RPBE are single points on those structures, scaled to their own volumes of the host, and may themselves prefer others. No value includes vibrations, and the search can miss a lower site or chain. Between the cells of one glass, the activation energy of diffusion has a standard deviation of about 15%. The solution energy's is 0.06 eV for H in alloys and 0.2 eV in nitrides and carbides (of a typical 0.4 eV), 0.2 to 0.3 eV for N, O and F (about 10%), 0.3 to 0.4 eV for B, C and Cl (35 to 50%), and 0.2, 0.45 and 0.7 eV for He, S and Ar (about 20%). Br's is 0.7 eV, as large as its typical value. A smaller difference between two hosts may be chance. This sort of case hasn't been checked against measurements. For H in metallic glasses, the same calculation mostly gave barriers that were too high, by 30 to 80%, and too low a D."], "members": [{"member": "H", "r²SCAN": 1.3, "PBEsol": 1.12, "RPBE": 1.22}, {"member": "He", "note": "Its record lists doubts.", "r²SCAN": 3.17, "PBEsol": 3.01, "RPBE": 3.1}, {"member": "B", "note": "Its record lists doubts.", "r²SCAN": 3.38, "PBEsol": 3.13, "RPBE": 3.06}, {"member": "C", "note": "The mean activation energies are over only 2 of the 3 cells. Its record lists doubts.", "r²SCAN": 4.28, "PBEsol": 4.06, "RPBE": 3.98}, {"member": "N", "note": "The chain is one on which the added N atom itself travels. Trading places with the host's own N wasn't searched, and may be easier. Its record lists doubts.", "r²SCAN": 3.12, "PBEsol": 3.24, "RPBE": 2.86}, {"member": "F", "note": "The mean activation energies are over only 2 of the 3 cells. Its record lists doubts.", "r²SCAN": 3.09, "PBEsol": 2.89, "RPBE": 2.92}, {"member": "S", "note": "The mean activation energies are over only 2 of the 3 cells. Its record lists doubts.", "r²SCAN": 5.06, "PBEsol": 4.48, "RPBE": 4.58}, {"member": "Cl", "note": "The mean activation energies are over only 2 of the 3 cells. Its record lists doubts.", "r²SCAN": 4.66, "PBEsol": 4.5, "RPBE": 4.28}, {"member": "Ar", "note": "The mean activation energies are over only 1 of the 3 cells. Its record lists doubts.", "r²SCAN": 5.34, "PBEsol": 5.26, "RPBE": 5.04}, {"member": "Br", "note": "Its record lists doubts.", "r²SCAN": 5.26, "PBEsol": 5.08, "RPBE": 4.91}], "agreement": {"margin": 0.05, "all methods": {"on_each_member's_sign": {"agree": 10, "disagree": 0}, "on_each_pair's_order": {"agree": 40, "disagree": 3, "too_close_to_tell": 2}}, "PBEsol against r²SCAN": {"on_each_member's_sign": {"agree": 10, "disagree": 0}, "on_each_pair's_order": {"agree": 41, "disagree": 1, "too_close_to_tell": 3}, "mean_difference": -0.189, "mean_absolute_difference_as_percent_of_the_mean_size": 5.5, "mean_absolute_difference_in_changes_between_members_as_percent_of_their_mean_size": 11.9}, "RPBE against r²SCAN": {"on_each_member's_sign": {"agree": 10, "disagree": 0}, "on_each_pair's_order": {"agree": 42, "disagree": 0, "too_close_to_tell": 3}, "mean_difference": -0.271, "mean_absolute_difference_as_percent_of_the_mean_size": 7.0, "mean_absolute_difference_in_changes_between_members_as_percent_of_their_mean_size": 10.3}}}]}